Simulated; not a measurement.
{"formula": "Ag5ZnSn", "space_group": "P4/mmm", "property": "relaxed structure and formation energy", "method": {"name": "r²SCAN", "program": "dft", "known_error": "On alloys and other crystals with few anions or none in our tests, it missed measured formation enthalpies by 0.05 eV per atom and volumes by 1.5% on average. Its competing phases and elements may have used any of our builds. Put on one zero, their energies agreed within 0.13 meV per atom in nine of ten, but about one magnetic run in fifty ended in another state."}, "notes": ["A learned potential took the relaxation's first steps, and DFT finished it. No distortion of lower symmetry was looked for, except any that an order of spins or orbitals brings, so the crystal may be unstable against one.", "The values with spin–orbit coupling rest on a further run, with no atom moved. All the others leave it out.", "The hull is built from a list of measured and predicted phases of these elements, in the same method. Most of those were relaxed by a learned potential and then loosely by DFT, which in a few left the potential's cell as it was.", "In our tests the cohesive energies of 22 transition metals missed by 0.4 eV per atom on average, and a compound carries its elements' errors in proportion.", "The states at the Fermi level are averaged over about 0.1 eV.", "A label such as Ag1 counts that element's sites, in the structure's order.", "The formation energy is relative to fcc Ag, hcp Zn and grey Sn.", "Our list of phases has no other structure of this formula, so none was compared.", "r²SCAN puts grey tin, the reference for Sn, about 0.1 eV per atom too far below white tin, the metal (against the real difference in Mehl et al., arXiv:2010.07168). So a metal's formation energy can be about 0.1 eV too high for each Sn atom, as our fit to measured intermetallics also finds, with a wide scatter. That changes its energy above the hull only where elemental Sn is a competing phase."], "structure": {"cell": {"a": 4.324, "c": 6.974}, "sites": [["Ag", "1a", 0, 0, 0], ["Ag", "4i", 0, 0.5, 0.2876], ["Zn", "1b", 0, 0, 0.5], ["Sn", "1c", 0.5, 0.5, 0]], "relaxed_in": "r²SCAN", "before_relaxation": {"source": "a calculated one from the Alexandria database", "space_group": "P4/mmm", "cell": {"a": 4.385, "c": 7.034}, "sites": [["Ag", "1a", 0, 0, 0], ["Ag", "4i", 0, 0.5, 0.2874], ["Zn", "1b", 0, 0, 0.5], ["Sn", "1c", 0.5, 0.5, 0]]}}, "values": {"formation_energy_eV_per_atom": 0.08, "energy_above_hull_meV_per_atom": 96, "cohesive_energy_eV_per_atom": 2.65, "band_gap_eV": 0.0, "states_at_fermi_level_per_eV_per_atom": 0.33, "unenhanced_sommerfeld_coefficient_mJ_per_K2_per_mol_of_atoms": 0.79, "density_g_per_cm3": 9.21, "volume_Å3_per_atom": 18.62, "magnetic_order": "none", "formation_energy_with_spin_orbit_eV_per_atom": 0.081, "band_gap_with_spin_orbit_eV": 0.0, "states_at_fermi_level_with_spin_orbit_per_eV_per_atom": 0.33, "dimensions_of_bonding": 3, "is_polar": false, "nearest_neighbours_Å": {"Ag–Zn": 2.62, "Ag–Ag": 2.95, "Ag–Sn": 2.95}, "neighbours": {"Ag1": "8 Ag at 2.95 Å and 4 Sn at 3.06 Å", "Ag2": "2 Zn at 2.62 Å (111° apart), 7 Ag (2 at 2.95, 1 at 2.96 and 4 at 3.06 Å) and 2 Sn at 2.95 Å", "Zn": "8 Ag at 2.62 Å [cube]", "Sn": "12 Ag (8 at 2.95 and 4 at 3.06 Å) [cuboctahedron]"}, "lowest_mixture_of_other_formulas": [{"formula": "Ag2Zn", "space_group": "P-62m", "share_of_atoms": 0.429, "formation_energy_eV_per_atom": -0.038, "structure_is_from": "Alexandria"}, {"formula": "Ag", "share_of_atoms": 0.429}, {"formula": "Sn", "share_of_atoms": 0.143}], "energy_above_that_mixture_meV_per_atom": 96}, "notes_on_the_results": {"notes": ["No lower state came from starting with parallel spins."]}, "run_times": {"relaxation_and_ground_state": ["The learned potential PET-MAD, first guess at the structure, which DFT may not use (7 atoms): 10 s on 4 vCPUs (AMD EPYC).", "r²SCAN single point, 5 runs (7 atoms): from 6 s (64 k-points, spin-polarised) to 11 s (640 k-points) on 4 vCPUs (AMD EPYC), summing to 45 s.", "r²SCAN relaxation (7 atoms, 294 k-points, 5 steps): 11 s on 4 vCPUs (AMD EPYC).", "r²SCAN single point with band energies (7 atoms, 384 k-points, bands at 160 k-points): 17 s on 4 vCPUs (AMD EPYC).", "r²SCAN single point with density of states (7 atoms, 245 k-points, 1,960-point k-mesh for the density of states): 17 s on 4 vCPUs (AMD EPYC).", "r²SCAN+SOC single point with density of states (7 atoms, 245 k-points, 1,960-point k-mesh for the density of states): 22 s on 16 vCPUs (AMD EPYC).", "Together these used 13 vCPU-minutes."]}}